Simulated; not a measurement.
{"fragment": "CH", "formula": "CH", "covered_by": "CH*, 10 in the cell, or 9.8 a nm²", "face": "Ru(0001)", "about": "Part of a network of reactions for the thermal atomic layer deposition of Ru on itself. The slab was cut from the crystal at rev-vdW-DF2's lattice (a = 2.711, c = 4.276 Å), and is 6.4 Å thick, with its lowest 50% of atoms held. In rev-vdW-DF2's tests of this slab with Cl, CO and an adatom, a finer k-mesh than the energies' moved an energy of adsorption by up to 0.01 eV (0.5%), a wider cell (where the site was the same) by 0.01 eV (0.6%), and more held layers by 0.07 eV (3.3%), where the percentages are of those energies' mean size.", "method": "Plane-wave PAW DFT in our DFT code. rev-vdW-DF2 made the structures and vibrations, from starts that learned potentials proposed, and r²SCAN+rVV10, optB88-vdW and RPBE are single points on those structures. optB88-vdW is close kin to rev-vdW-DF2, so their agreement shows little. RPBE has no dispersion, so it binds large fragments too weakly, to the slab and to each other. A star marks what is adsorbed. Energies are electronic, with no zero-point energy unless they say so. PET-MAD ran with D3 dispersion. The slab is Ru64, with its lowest 32 atoms held, in a cell of 1.02 nm² by 22.5 Å, with a dipole correction. Its k-mesh is 2×2 shifted for structures and 3×3 shifted for energies, which are extrapolated from a Gaussian smearing of 0.2 eV. Each energy had a search for lower electronic states. rev-vdW-DF2's also tested for a magnet, and the other methods have spin only where it found one. In a bond or a structure the slab's atoms are marked (s) and the layer's (l), and z is from the slab's highest atom under the layer alone. Atoms count as bonded within 1.22 times the sum of their covalent radii plus 0.1 Å, and hollows of different stacking aren't told apart. Wavenumbers are with the slab held still, so by the reduced mass the stretch of a bond to one of its atoms is too low, by up to about half where that atom is much the lighter. The layer is held still too, so the stretch of a heavy atom's bond to one of its light atoms can be several times too low. The layer's copies are spectators, and whatever the equation names is added to them. Every structure has that same count, which stay whole on the slab but are arranged anew, and its energy is taken against the layer alone, as its own search arranged it, which needn't be the lowest way. What is added can squeeze the spectators into the rest of a small cell, which can cost more than on a wide face at this coverage. Only a metal atom that is added, bare or in a complex, may bond to spectators, and not if one of its ligands is their like. Any other bond to one counts as another species, and so as another step. Whether such a layer would form, or last at a process's temperature, isn't tested here.", "the_layer_alone_in_rev-vdW-DF2": {"copies_by_their_bonds": {"C to 3 Ru": 10}}, "known_errors": ["Against 9 binding energies of H, O and small molecules on Ru, Rh and Ir, derived from measurements, the mean absolute error was 0.33 eV (29% of the mean size) in rev-vdW-DF2, 0.49 (43%) in r²SCAN+rVV10, 0.33 (29%) in optB88-vdW and 0.29 (25%) in RPBE. In rev-vdW-DF2, all of them were too strong. RPBE's error is mostly that of NH₃ and two alkanes, which it binds too weakly or not at all. In rev-vdW-DF2, 7 differences between them of over 0.2 eV (0.61 on average) were 25% off, and 100% had the right sign. So rev-vdW-DF2 missed our pass mark (0.2 eV and 25%, with differences under 50% off and 85% right in sign). Trends between faces are barely tested. No measured case had a halogen, a precursor or a large ligand, or was on Mo or a compound.", "That check is of clean faces. Among spectators only two values were checked, water's binding among O on Ru and CO's barrier to burning among O on Rh (with 0.44 of a layer, against the measured 0.5), and the mean absolute error was 0.18 eV (20% of the mean size) in rev-vdW-DF2, 0.33 (37%) in r²SCAN+rVV10, 0.18 (21%) in optB88-vdW and 0.27 (30%) in RPBE. These are too few for a pass.", "A lower arrangement may exist. A fragment that is no step's reactant has seldom had such a start.", "Of 161 random states and tops on covered faces, a search twice as long from another seed found one lower by over 0.1 eV for 29 (18%), by 1.12 eV at most, and only a higher one for 25. It found one for 1 of the 2 that had none.", "In 14 random cases with no spin in the narrower cells, VASP's r²SCAN+rVV10 gave the saddles' heights over their two ends within 0.008 eV of this program's on average (1.0% of their mean size), and 0.04 eV at worst."], "search": "The learned potential PET-MAD relaxed 56 starts, and then 32 changes to the lowest. Some were set aside, as a spectator broke up (3 starts); it bonded to a spectator (2 starts); two spectators came within bonding distance (2 starts). Another learned potential relaxed the lowest again. DFT relaxed 3 of the proposed structures.", "reaction": "CH4(g) → CH* + 1.5 H2(g)", "its_energy_eV": {"covered": {"rev-vdW-DF2": 0.78, "r²SCAN+rVV10": 0.89, "optB88-vdW": 0.85, "RPBE": 1.27, "range": "0.49 eV, 52% of their mean size (0.11 eV without RPBE)", "signs": "agree"}, "clean": {"rev-vdW-DF2": 0.43, "r²SCAN+rVV10": 0.44, "optB88-vdW": 0.49, "RPBE": 0.87}}, "rise_from_the_clean_face_eV": {"rev-vdW-DF2": 0.34, "r²SCAN+rVV10": 0.44, "optB88-vdW": 0.37, "RPBE": 0.4, "range": "0.10 eV, 26% of their mean size (0.10 eV without RPBE)", "signs": "agree"}, "in_rev-vdW-DF2": {"bonded": "C to 3 Ru", "bonded_on_the_clean_face": "C to 3 Ru", "bonds_to_the_slab_Å": {"C1–Ru(s)": [1.98, 2.0, 2.08]}, "own_bonds_Å": {"C1–H2": 1.1}, "bader_charge_e": -0.43, "bader_charges_e": {"C1": -0.48, "H2": 0.06}, "work_function_eV": {"the_layer_alone": 4.29, "with_it": 4.21}, "wavenumbers_cm-1": "375 462 620 739 758 2987", "to_the_nearest_spectators_Å": ["C1–C(l) 2.77", "C1–C(l) 2.83", "C1–C(l) 2.88"], "structure_Å": "C1 0.00 0.00 1.19; H2 -0.04 -0.03 2.29; Ru(s) -1.22 -0.78 -0.16; Ru(s) 0.16 1.53 -0.09; Ru(s) 1.49 -0.83 0.00; C(l) 1.48 2.34 1.21; C(l) 1.43 -2.44 1.23; C(l) 2.87 -0.03 1.25"}, "run_times": ["a search for a fragment's layers with the learned potential PET-MAD (104 atoms): 704 s on 16 vCPUs (AMD EPYC).", "anneals by molecular dynamics, and relaxations with a learned potential, and not DFT (84 atoms): 109 s on one shared H100.", "relaxations with a learned potential, and not DFT, 2 runs (84 to 86 atoms): 1 s each on one shared H100.", "rev-vdW-DF2 relaxation of a slab in our DFT code, 8 runs (84 to 86 atoms): 39 to 52 s each on 16 vCPUs (AMD EPYC).", "rev-vdW-DF2 single point on a slab in our DFT code, with a search for lower electronic states, 3 runs (84 to 86 atoms): 26 to 274 s each on 16 vCPUs (AMD EPYC).", "a search for a fragment's poses with the learned potential PET-MAD (66 atoms): 58 s on 16 vCPUs (AMD EPYC).", "a search for a fragment's poses among spectators with the learned potential PET-MAD (86 atoms): 241 s on 16 vCPUs (Intel Xeon).", "r²SCAN+rVV10 single point on a slab in our DFT code, with a search for lower electronic states, 2 runs (84 to 86 atoms): 123 to 126 s each on 16 vCPUs (AMD EPYC).", "optB88-vdW single point on a slab in our DFT code, with a search for lower electronic states, 2 runs (84 to 86 atoms): 40 to 46 s each on 16 vCPUs (AMD EPYC).", "RPBE single point on a slab in our DFT code, with a search for lower electronic states, 2 runs (84 to 86 atoms): 27 to 32 s each on 16 vCPUs (AMD EPYC).", "rev-vdW-DF2 force constants of an adsorbate by finite differences in our DFT code (86 atoms): 574 s on 16 vCPUs (Intel Xeon)."]}